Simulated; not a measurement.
{"formula": "BaYAgSe3", "space_group": "Cmcm", "property": "point defect", "of": {"defect": "N on Se's site", "site": ["Se", "4c", 0, 0.0787, 0.25]}, "method": {"name": "r²SCAN+rVV10 supercell at one k-point, searched from several starting structures in PBEsol, corrected for its size, and set against HSE06's band edges", "program": "VASP 6.6.1, with our DFT code for the band edges and the permittivity, and pydefect 0.10.1 for the correction", "known_error": "Twenty-four acceptors' levels were 0.26 eV from measured ones on average, and mostly too deep; formation energies were 0.5 eV off for Schottky and Frenkel pairs, nearly all in halides, and a like calculation of neutral oxygen vacancies was 0.8 eV off."}, "notes": ["Charges from +3 to −1 were calculated, in a supercell of 48 atoms whose images lie 9.5 Å apart. There, at one mean-value k-point, away from Γ, VASP relaxed 15 defect structures with PBEsol, and then, with r²SCAN+rVV10, the best at each charge that the defect held. A relaxation stops, often at its first step in the second functional, once it is predicted to gain under 4 meV more in the first or 8 meV in the second, and that gain is counted. One that runs out of steps may have up to 50 meV left. The size correction (after Kumagai and Oba) uses a static permittivity of 12.8 to 16.5 by axis. Of two sites it is on the one that is lowest at a charge of −1, by 0.28 eV in PBEsol. Its other charges were started only there, and on another site its levels may differ.", "N₂ is taken as no richer than at 1000 K and 1 bar, and all else is at 0 K.", "Only the nearest neighbours are listed, so longer bonds may be left out.", "The remaining notes are on the crystal's structure and ground state.", "r²SCAN+rVV10 puts Cu's and Ag's filled d levels too high, so such a compound's gap is typically 0.6 to 1.1 eV too narrow, and can close."], "caution": "Some of these results are doubtful; see the notes after them.", "structure": {"cell": {"a": 4.253, "b": 14.098, "c": 10.678}, "sites": [["Ag", "4c", 0, 0.4682, 0.25], ["Ba", "4c", 0, 0.7503, 0.25], ["Y", "4a", 0, 0, 0], ["Se", "4c", 0, 0.0787, 0.25], ["Se", "8f", 0, 0.3629, 0.0494]], "relaxed_in": "r²SCAN+rVV10", "starting_structure": "a measured one from the Crystallography Open Database"}, "values": {"host_band_gap_eV": 2.07, "stable_charges": [0, -1], "transition_levels": [{"charges": "0/-1", "above_valence_band_eV": 0.03, "below_conduction_band_eV": 2.04, "kind": "shallow acceptor"}], "formation_energy_with_fermi_level_at_valence_band_top_eV": {"+1": 4.13, "0": 3.86, "-1": 3.89}, "formation_energy_with_fermi_level_in_mid_gap_eV": 2.86, "growth_for_these_energies": {"favours_the_defect": "most", "chemical_potentials_from_elements_at_0_K_eV": {"N": -1.03, "Se": -0.74}, "in_equilibrium_with": ["elemental Ag", "N₂ gas at 1000 K and 1 bar", "solid BaSe from the Materials Project", "solid BaY₂Se₄ from the Materials Project"]}}, "ground_state": {"method": "r²SCAN+rVV10", "program": "our DFT code", "energy_above_hull_meV_per_atom": 0, "magnetic_order": "none"}, "notes_on_the_results": {"notes": ["Aligned by the mean electrostatic potential, HSE06's valence-band top lies 0.32 eV below r²SCAN+rVV10's, and its conduction-band bottom 0.15 eV above r²SCAN+rVV10's, whose gap is 1.60 eV with the supercell's settings. Unless it is said below, a deep level stays put while those edges move, so its depth changes by that edge's shift.", "The level (0/−1) is shallow: no deeper state of its hole was found by a search that began in PBEsol, and a hydrogen-like model with a calculated band mass of 0.52 free-electron masses binds it by roughly 0.031 eV.", "At a charge of −1, it has 2 Y at 2.28 Å, 2 Ag at 2.40 Å and 2 Ba at 3.10 to 3.21 Å, where Se had 2 Ag at 2.64 Å, 2 Y at 2.89 Å and 2 Ba at 3.22 Å.", "At a charge of +1 it or the atoms near it can rearrange, but the best such structure that was found misses being stable by 0.27 eV where it comes nearest: it has 1 Se at 1.94 Å, 1 Ag at 2.21 Å, 1 Y at 2.21 Å and 1 Ba at 2.81 Å, where Se had 2 Ag at 2.64 Å, 2 Y at 2.89 Å and 2 Ba at 3.22 Å (of which 1 Ag is now 3.92 Å away, 1 Ba is now 3.70 Å away and 1 Y is now 4.58 Å away), and lies 1.7 Å off the site.", "With the Fermi level at the valence-band top, the formation energy is 4.52 eV at a charge of +3 and 4.05 eV at +2. By these runs those charges are never stable, and in a larger cell the defect may not keep them."]}, "run_times": {"this_property": ["Our DFT code, r²SCAN single point, 2 runs (12 atoms): 15 s (48 k-points) and 25 s (144 k-points) on 4 vCPUs (AMD EPYC).", "Our DFT code, r²SCAN single point with band energies (12 atoms, 48 k-points, bands at 52 k-points): 10 s on 16 vCPUs (AMD EPYC).", "Our DFT code, r²SCAN single point with band energies, 2 runs (12 atoms): 11 s (48 k-points, bands at 8 k-points) and 13 s (81 k-points, bands at 4 k-points) on 4 vCPUs (AMD EPYC).", "Our DFT code, HSE06 single point (12 atoms, 48 k-points): 1.8 min on 16 vCPUs (AMD EPYC).", "Our DFT code, r²SCAN DFPT Γ-point phonons, permittivity and Born charges with their ground state (12 atoms, 81 k-points, further k-points of its own for the field's response): 76 s on 16 vCPUs (AMD EPYC).", "pydefect, finite-size charge corrections, 16 runs: 2 to 3 s each on 4 vCPUs, summing to 34 s.", "Its runs, timed or not, include those on the perfect crystal, and any on an element, but not those behind its hull of competing phases."]}}